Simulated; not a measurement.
{"formula": "NaTiNbSe4", "space_group": "Cm", "property": "altermagnetism and spin splitting", "method": {"name": "r²SCAN", "program": "dft", "known_error": "Its classing of a given order agreed with a second analysis for all 137 antiferromagnets in our tests, so it is as sure as the calculated order and structure."}, "notes": ["These values belong to the calculated collinear order, which may well not be the real one, and another order would have others.", "The remaining notes are on the crystal's structure and ground state.", "Without a U, r²SCAN can turn an insulating sulfide or selenide with moments into a metal, as r²SCAN did GaV₄S₈ in our tests, though most such metals had no gap in HSE06 either.", "r²SCAN can give a metal moments that are too large, or that the real one lacks, and can choose the wrong order."], "caution": "The crystal's structure or ground state is in some doubt; see the notes after the results.", "structure": {"cell": {"a": 15.444, "b": 3.64, "c": 6.289, "beta": 110.96}, "sites": [["Na", "2a", 0, 0, 0], ["Ti", "2a", 0.2514, 0, 0.2865], ["Nb", "2a", 0.7488, 0, 0.73], ["Se", "2a", 0.1347, 0, 0.4927], ["Se", "2a", 0.3518, 0, 0.0183], ["Se", "2a", 0.6507, 0, 0.0099], ["Se", "2a", 0.863, 0, 0.5154]], "relaxed_in": "r²SCAN", "starting_structure": "a calculated one, made by putting other elements into a structure from the Materials Project or the Crystallography Open Database and relaxing it with the learned potential PET-OMat"}, "values": {"is_altermagnet": false, "largest_spin_moment_within_a_sphere_μB": 0.67}, "ground_state": {"method": "r²SCAN", "program": "dft", "energy_above_hull_meV_per_atom": 59, "magnetic_order": "antiferromagnetic", "kind_of_order_is_decided_in_this_method": false}, "notes_on_the_results": {"notes": ["In the calculated order, spins are parallel out to 3.64 Å, and opposed in all of the Nb–Ti pairs at 3.93 Å. The real crystal's pattern can be another.", "It isn't an altermagnet, since a translation takes one spin's atoms to the other's, which makes the two spins' bands the same at every k-point. None of the orders that were searched is one.", "The remaining notes are on the crystal's structure and ground state.", "The crystal's relaxation moved far from the starting structure.", "The magnetic order is undecided, since the lowest states are too close to rank with confidence."]}}